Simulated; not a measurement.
{"formula": "Sc8GaAl2", "space_group": "Immm", "property": "magnetic ground state among collinear orders", "method": {"name": "r²SCAN", "program": "dft", "known_error": "On metals with no moment on V to Ni or in an f shell in our tests, it told rightly whether a magnet has a net moment or is an antiferromagnet in 4 of 7, gave moments to 7 of 18 that have no magnetic order, and made weak magnets' moments several times too large. Its competing phases and elements may have used any of our builds. Put on one zero, their energies agreed within 0.13 meV per atom in nine of ten, but about one magnetic run in fifty ended in another state."}, "notes": ["The moments are spins alone, and a site's is that within a sphere whose radius is about 0.4 of its atom's shortest bond.", "A label such as Sc1 counts that element's sites, in the structure's order.", "r²SCAN can give a metal moments that are too large, or that the real one lacks, and can choose the wrong order."], "caution": "Some of these results are doubtful; see the notes after them.", "values": {"magnetic_order": "antiferromagnetic", "kind_of_order_is_decided_in_this_method": true, "net_moment_μB_per_formula_unit": 0.0, "site_moments_μB": {"Sc1": [0.55, -0.55], "Sc2": [0.49, -0.49], "Sc3": [0.28, -0.28], "Ga": [0.1, -0.1]}, "list_of_orders": [{"order": "the ground state's order (spins opposed in none of the Sc1–Sc1 pairs at 3.00 Å, none of the Sc2–Sc3 pairs at 3.13 Å, none of the Sc1–Sc3 pairs at 3.15 Å, all of the Sc2–Sc3 pairs at 3.17 Å, none of the Sc3–Sc3 pairs at 4.19 Å and none of the Sc1–Sc1 pairs at 4.70 Å)", "energy_meV_per_magnetic_atom": -2.5}, {"order": "spins opposed in all of the Sc1–Sc1 pairs at 3.00 Å, none of the Sc2–Sc3 pairs at 3.13 Å, none of the Sc1–Sc3 pairs at 3.15 Å, half of the Sc2–Sc3 pairs at 3.17 Å, none of the Sc3–Sc3 pairs at 4.19 Å and none of the Sc1–Sc1 pairs at 4.70 Å", "energy_meV_per_magnetic_atom": -0.2}, {"order": "parallel spins", "energy_meV_per_magnetic_atom": 0}]}, "structure": {"cell": {"a": 4.685, "b": 7.43, "c": 13.853}, "sites": [["Sc", "4g", 0, 0.2987, 0], ["Sc", "4i", 0, 0, 0.1498], ["Sc", "8l", 0, 0.2187, 0.347], ["Ga", "2b", 0, 0.5, 0.5], ["Al", "4j", 0.5, 0, 0.3075]], "relaxed_in": "r²SCAN", "starting_structure": "a calculated one from the Alexandria database"}, "ground_state": {"method": "r²SCAN", "program": "dft", "energy_above_hull_meV_per_atom": 95}, "notes_on_the_results": {"notes": ["By their coarse meshes of k-points, the list's energies can be several meV off.", "Spins are parallel out to 3.16 Å, and opposed in all of the Sc2–Sc3 pairs at 3.18 Å and in none of the Sc3–Sc3 pairs at 3.25 Å. The spins form (001) layers 2.1 to 2.7 Å apart, three up and three down.", "This is the lowest state found from 60 collinear starts. The list's distances and energies, per Sc, are from rougher runs with fewer k-points, on the structure relaxed from parallel spins. With the two compared states relaxed and with the full k-points, this state lies 4.4 meV per Sc below parallel spins. The list leaves out further states, from +22 up."]}}